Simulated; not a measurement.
{"formula": "CrMn2Fe6", "space_group": "C2/m", "property": "magnetic ground state among collinear orders", "method": {"name": "r²SCAN", "program": "dft", "known_error": "On metals of V to Ni other than oxides and halides in our tests, it told rightly whether a magnet has a net moment or is an antiferromagnet in 82 of 96, made strong magnets' net moments 14% too large on average, and gave moments to 13 of 22 that have no magnetic order. Its competing phases and elements may have used any of our builds. Put on one zero, their energies agreed within 0.13 meV per atom in nine of ten, but about one magnetic run in fifty ended in another state."}, "notes": ["The moments are spins alone, and a site's is that within a sphere whose radius is about 0.4 of its atom's shortest bond.", "A label such as Fe1 counts that element's sites, in the structure's order.", "Moments that are too large can reverse the polarisation's sign, as they do in iron.", "r²SCAN puts the magnetic metals Cr, Fe and Co too low in energy beside many of their compounds, so one that has been made can seem unstable, most of all where that element is among its competing phases.", "In our tests r²SCAN made most magnetic metals' net moments too large, a few by over half. A weak moment can be several times too large, and even a large one may not be real."], "caution": "Some of these results are doubtful; see the notes after them.", "values": {"magnetic_order": "ferrimagnetic", "kind_of_order_is_decided_in_this_method": true, "net_moment_μB_per_formula_unit": 18.7, "magnetisation_T": 1.97, "site_moments_μB": {"Cr": -2.94, "Mn": 3.26, "Fe1": 2.79, "Fe2": 2.59, "Fe3": 2.74}, "spin_polarisation_at_fermi_level_percent": -32, "list_of_orders": [{"order": "the ground state's order (spins opposed in none of the Fe3–Fe3 pairs at 2.42 Å, none of the Fe1–Fe2 pairs at 2.43 Å, none of the Fe2–Mn pairs at 2.48 Å, none of the Fe2–Fe3 pairs at 2.48 Å, all of the Cr–Mn pairs at 2.50 Å and all of the Cr–Fe3 pairs at 2.54 Å)", "energy_meV_per_magnetic_atom": 0}, {"order": "spins opposed in none of the Fe3–Fe3 pairs at 2.42 Å, none of the Fe1–Fe2 pairs at 2.43 Å, half of the Fe2–Mn pairs at 2.48 Å, none of the Fe2–Fe3 pairs at 2.48 Å, half of the Cr–Mn pairs at 2.50 Å and all of the Cr–Fe3 pairs at 2.54 Å", "energy_meV_per_magnetic_atom": 75}, {"order": "spins opposed in none of the Fe3–Fe3 pairs at 2.42 Å, half of the Fe1–Fe2 pairs at 2.43 Å, half of the Fe2–Mn pairs at 2.48 Å, half of the Fe2–Fe3 pairs at 2.48 Å, all of the Cr–Mn pairs at 2.50 Å and all of the Cr–Fe3 pairs at 2.54 Å", "energy_meV_per_magnetic_atom": 112}, {"order": "spins opposed in all of the Fe3–Fe3 pairs at 2.42 Å, all of the Fe1–Fe2 pairs at 2.43 Å, all of the Fe2–Mn pairs at 2.48 Å, none of the Fe2–Fe3 pairs at 2.48 Å, all of the Cr–Mn pairs at 2.50 Å and all of the Cr–Fe3 pairs at 2.54 Å", "energy_meV_per_magnetic_atom": 137}, {"order": "Cr and Fe opposed to Mn (spins opposed in none of the Fe3–Fe3 pairs at 2.42 Å, none of the Fe1–Fe2 pairs at 2.43 Å, all of the Fe2–Mn pairs at 2.48 Å, none of the Fe2–Fe3 pairs at 2.48 Å, all of the Cr–Mn pairs at 2.50 Å and none of the Cr–Fe3 pairs at 2.54 Å) (2.2 μB on Cr)", "energy_meV_per_magnetic_atom": 151}, {"order": "Cr and Mn opposed to Fe (spins opposed in none of the Fe3–Fe3 pairs at 2.42 Å, none of the Fe1–Fe2 pairs at 2.43 Å, all of the Fe2–Mn pairs at 2.48 Å, none of the Fe2–Fe3 pairs at 2.48 Å, none of the Cr–Mn pairs at 2.50 Å and all of the Cr–Fe3 pairs at 2.54 Å) (2.4 μB on Cr)", "energy_meV_per_magnetic_atom": 158}]}, "structure": {"cell": {"a": 12.015, "b": 4.157, "c": 4.795, "beta": 112.25}, "sites": [["Cr", "2a", 0, 0, 0], ["Mn", "4i", 0.1154, 0, 0.5569], ["Fe", "4i", 0.2301, 0, 0.1296], ["Fe", "4i", 0.3346, 0, 0.6734], ["Fe", "4i", 0.4474, 0, 0.2289]], "relaxed_in": "r²SCAN", "starting_structure": "a calculated one from the Alexandria database"}, "ground_state": {"method": "r²SCAN", "program": "dft", "energy_above_hull_meV_per_atom": 76}, "notes_on_the_results": {"notes": ["By their coarse meshes of k-points, the list's energies can be several meV off.", "The polarisation is averaged over about 0.1 eV, and is negative since it favours the minority spin.", "Spins are parallel out to 2.48 Å, and opposed in all of the Cr–Mn pairs at 2.50 Å and in none of the Fe1–Fe2 pairs at 2.52 Å.", "This is the lowest state found from 60 collinear starts. The list's distances and energies, per Cr or Mn or Fe atom, are from rougher runs with fewer k-points, on the structure relaxed from parallel spins. Some spins of a parallel start turned over by themselves, so there is no relaxed parallel state to compare with. The list leaves out further states, from +142 up."]}}